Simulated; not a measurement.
{"formula": "SrFePdAl5", "space_group": "Imm2", "property": "magnetic moments under pressure", "method": {"name": "r²SCAN, from cells of slightly less and more volume with the shape and atoms relaxed, at 0 K", "program": "dft", "known_error": "In our tests of r²SCAN on three strongly magnetic metals, the net moment's fall with pressure was within 12% of the measured one in two of them, but three times too small in YFe₂, and in 29 crystals whose d ln m/d ln V was 1 or more, another meta-GGA found no magnetic order in half, and typically differed by a factor of two in the rest."}, "notes": ["The remaining notes are on the crystal's structure and ground state.", "r²SCAN puts the magnetic metals Cr, Fe and Co too low in energy beside many of their compounds, so one that has been made can seem unstable, most of all where that element is among its competing phases.", "r²SCAN can give a metal moments that are too large, or that the real one lacks, and can choose the wrong order."], "caution": "The crystal's structure or ground state is in some doubt; see the notes after the results.", "values": {"log_moment_slope_with_log_volume": 0.86, "hydrostatic_bulk_modulus_GPa": 73.0}, "structure": {"cell": {"a": 4.047, "b": 7.372, "c": 9.981}, "sites": [["Sr", "2a", 0, 0, 0], ["Fe", "2b", 0, 0.5, 0.2375], ["Pd", "2b", 0, 0.5, 0.7629], ["Al", "2b", 0, 0.5, 0.0047], ["Al", "4d", 0, 0.1831, 0.6591], ["Al", "4d", 0, 0.1906, 0.341]], "relaxed_in": "r²SCAN", "starting_structure": "a calculated one from the Open Quantum Materials Database"}, "ground_state": {"method": "r²SCAN", "program": "dft", "energy_above_hull_meV_per_atom": 59, "magnetic_order": "ferromagnetic", "kind_of_order_is_decided_in_this_method": false}, "notes_on_the_results": {"notes": ["With 2% less and more volume (steps of 0.02 in ln V), and the shape and atoms relaxed, in the same magnetic order, the pressure changes by +1.53 and −1.39 GPa, which is a bulk modulus of 73.0 GPa. Each 1% of volume changes a by 0.38%, b by 0.23% and c by 0.39%.", "The integral of the spin density's size, which is 0.37 μB per atom, changes by −1.79% when squeezed and by +1.65% when stretched, so d ln m/d ln V is 0.86. The net moment changes by −0.028 and +0.023 μB per formula unit.", "The remaining notes are on the crystal's structure and ground state.", "The magnetic order is undecided, since the lowest states are too close to rank with confidence."]}, "run_times": {"this_property": ["r²SCAN relaxation in a fixed cell, 8 runs (8 atoms, 576 k-points, spin-polarised): from 23 s (2 steps) to 93 s (4 steps) on 16 vCPUs (Intel Xeon), summing to 6.2 min."]}}